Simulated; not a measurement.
{"formula": "Am2GeMoO8", "space_group": "I-4", "property": "band gap", "method": {"name": "HSE06, without phonons or spin–orbit coupling", "program": "our DFT code", "known_error": "We have no test on such magnets, and in our tests on four magnetic dioxides of actinides HSE06 missed the measured gap by 0.3 eV on average."}, "notes": ["The least direct gap is taken within one spin.", "With americium this gap may depend on the code: in our one test, of its diiodide, VASP's was 0.4 eV narrower than our DFT code's.", "HSE06 with spin–orbit coupling isn't set up here for magnets.", "Spin–orbit coupling, which is left out, splits a partly filled f shell, and may change this gap markedly.", "Coordinates of k are in the reciprocal axes of the conventional cell.", "The remaining notes are on the crystal's structure and ground state.", "Nearly all the compounds of Am from which the hull is built are copies of like elements' compounds, so a missing competing phase is likelier than usual.", "A partly filled 5f shell has several states in r²SCAN, and a calculation can end in one that is up to 0.1 eV per atom above the lowest, with another gap and another ranking of the magnetic orders. In our tests against measurement, r²SCAN bound trivalent americium too weakly, by about 0.8 eV for each Am atom, and tetravalent by 0.4. So it can make americium divalent where it really isn't.", "The ground state's moments on americium are the spins alone, without the orbital moments that spin–orbit coupling brings. In trivalent americium, the usual kind, the orbital moment cancels the spin, so americium may really have no moment.", "r²SCAN puts the filled 5f levels of americium too high and the empty ones too low, so the real gap may be much wider than r²SCAN's, as it was by 1.5 to 2 eV in our tests of three dioxides.", "r²SCAN can choose the wrong magnetic order, or give one to a crystal that really has none."], "caution": "The crystal's structure or ground state is in some doubt; see the notes after the results.", "structure": {"cell": {"a": 5.207, "c": 11.297}, "sites": [["Am", "2a", 0, 0, 0], ["Am", "2c", 0, 0.5, 0.25], ["Ge", "2b", 0, 0, 0.5], ["Mo", "2d", 0, 0.5, 0.75], ["O", "8g", 0.1504, 0.2487, 0.8323], ["O", "8g", 0.161, 0.7635, 0.4134]], "relaxed_in": "r²SCAN", "starting_structure": "a guess, made by putting other elements into another crystal's structure, with its cell estimated from like compounds, by learned potentials and a fit to DFT's volumes"}, "values": {"band_gap_eV": 2.36, "gap_type": "indirect", "valence_top_at": "zone-boundary point k = (0, 0, 1)", "conduction_bottom_at": "Γ", "least_direct_gap_eV": 2.49, "least_direct_gap_at": "Γ", "band_gap_with_spin_orbit_eV": null}, "ground_state": {"method": "r²SCAN", "program": "our DFT code", "energy_above_hull_meV_per_atom": 0, "band_gap_eV": 0.33, "band_gap_with_spin_orbit_eV": 0.0, "magnetic_order": "ferromagnetic", "kind_of_order_is_decided_in_this_method": false}, "notes_on_the_results": {"notes": ["Both edges belong to the majority spin.", "The remaining notes are on the crystal's structure and ground state.", "The magnetic order is undecided, since the lowest states are too close to rank with confidence.", "The gap depends on the order: in r²SCAN and on the same k-points, another state, with opposed spins and no net moment, has a gap that is 0.28 eV wider."]}, "run_times": {"this_property": ["Our DFT code, HSE06 single point, 2 runs (12 atoms, 4×4×4 k-mesh, spin-polarised): 67 s to 2.0 min each on 16 vCPUs (Intel Xeon).", "Our DFT code, PBEsol+U single point, 2 runs (12 atoms, 16 k-points, spin-polarised): 6 to 9 s each on 4 vCPUs.", "Our DFT code, PBEsol+U search for the lowest filling of the orbitals (12 atoms, 16 k-points, spin-polarised, light settings): 77 s on 4 vCPUs (Intel Xeon).", "Together these used 56 vCPU-minutes."]}}